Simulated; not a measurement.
{"series": "Wurtzites with 16 Ga on cation sites, in a cell of 48 formula units, stress-free", "what_changes": "the host", "about": "These values are gathered from the members' own records, and the series may have further members that aren't given here. A pair of members is compared in the methods that have both. The methods disagree on it if two put it in opposite orders, each by more than any stated margin, and it's otherwise too close to tell if one is within that margin. Signs are counted likewise. A percentage is null where the mean size is within the margin. Agreement between methods doesn't show that they're right.", "quantities": [{"quantity": "the rock salt phase's energy over the wurtzite phase's, in meV per formula unit", "methods_and_checks": ["DFT, from structures that the learned potential PET-MAD proposed. Each semilocal functional has its own relaxations, and any other method is a single point on those of r²SCAN+rVV10. Rock salt's cations are always quasi-random. The nearest checks against measurements follow, for r²SCAN+rVV10. The dopant's share past which rock salt is lower than wurtzite, against where it first appears in films: 33% off on 4 values (mark 25%). This missed our marks. It's 49% against 35 to 40% in AlScN, 37% against 58% in ZnMgO, and 19% against 30% in AlCrN."], "members": [{"member": "AlN", "r²SCAN+rVV10": 539.8, "r²SCAN": 586.0, "PBEsol": 463.6, "LDA": 462.0, "HSE06": 551.5}, {"member": "Al0.75Sc0.25N", "r²SCAN+rVV10": 314.6, "r²SCAN": 364.5, "PBEsol": 254.9, "LDA": 242.2, "HSE06": 343.1}, {"member": "Al0.67Sc0.33N", "r²SCAN+rVV10": 238.5, "r²SCAN": 289.4, "PBEsol": 187.9, "LDA": 171.6, "HSE06": 272.1}, {"member": "Al0.83Sc0.17N", "r²SCAN+rVV10": 386.7, "r²SCAN": 435.5, "PBEsol": 320.2, "LDA": 311.2, "HSE06": 409.5}], "agreement": {"margin": 2.0, "all methods": {"on_each_member's_sign": {"agree": 4, "disagree": 0}, "on_each_pair's_order": {"agree": 6, "disagree": 0}}, "r²SCAN against r²SCAN+rVV10": {"on_each_member's_sign": {"agree": 4, "disagree": 0}, "on_each_pair's_order": {"agree": 6, "disagree": 0}, "mean_difference": 49.0, "mean_absolute_difference_as_percent_of_the_mean_size": 13.2, "mean_absolute_difference_in_changes_between_members_as_percent_of_their_mean_size": 1.6}, "PBEsol against r²SCAN+rVV10": {"on_each_member's_sign": {"agree": 4, "disagree": 0}, "on_each_pair's_order": {"agree": 6, "disagree": 0}, "mean_difference": -63.2, "mean_absolute_difference_as_percent_of_the_mean_size": 17.1, "mean_absolute_difference_in_changes_between_members_as_percent_of_their_mean_size": 8.6}, "LDA against r²SCAN+rVV10": {"on_each_member's_sign": {"agree": 4, "disagree": 0}, "on_each_pair's_order": {"agree": 6, "disagree": 0}, "mean_difference": -73.2, "mean_absolute_difference_as_percent_of_the_mean_size": 19.8, "mean_absolute_difference_in_changes_between_members_as_percent_of_their_mean_size": 3.7}, "HSE06 against r²SCAN+rVV10": {"on_each_member's_sign": {"agree": 4, "disagree": 0}, "on_each_pair's_order": {"agree": 6, "disagree": 0}, "mean_difference": 24.2, "mean_absolute_difference_as_percent_of_the_mean_size": 6.5, "mean_absolute_difference_in_changes_between_members_as_percent_of_their_mean_size": 7.3}}}, {"quantity": "the wurtzite phase's gap, in eV", "methods_and_checks": ["DFT, from structures that the learned potential PET-MAD proposed. Each semilocal functional has its own relaxations, and any other method is a single point on those of r²SCAN+rVV10. The gap counts a defect's level. The nearest checks against measurements follow. The HSE06 gap, against AlScN, AlBN, AlYN and ZnMgO films: 12% off on 13 values (mark 10%); the changes are 39% off; 7 of 8 go the right way. This missed our marks."], "members": [{"member": "AlN", "r²SCAN+rVV10": 3.93, "r²SCAN": 3.93, "PBEsol": 3.29, "LDA": 3.56, "HSE06": 4.75}, {"member": "Al0.75Sc0.25N", "r²SCAN+rVV10": 3.66, "r²SCAN": 3.67, "PBEsol": 3.11, "LDA": 3.32, "HSE06": 4.45}, {"member": "Al0.67Sc0.33N", "r²SCAN+rVV10": 3.54, "r²SCAN": 3.56, "PBEsol": 3.04, "LDA": 3.2, "HSE06": 4.34}, {"member": "Al0.83Sc0.17N", "r²SCAN+rVV10": 3.75, "r²SCAN": 3.76, "PBEsol": 3.18, "LDA": 3.42, "HSE06": 4.55}], "agreement": {"margin": 0.03, "all methods": {"on_each_member's_sign": {"agree": 4, "disagree": 0}, "on_each_pair's_order": {"agree": 6, "disagree": 0}}, "r²SCAN against r²SCAN+rVV10": {"on_each_member's_sign": {"agree": 4, "disagree": 0}, "on_each_pair's_order": {"agree": 6, "disagree": 0}, "mean_difference": 0.01, "mean_absolute_difference_as_percent_of_the_mean_size": 0.3, "mean_absolute_difference_in_changes_between_members_as_percent_of_their_mean_size": 4.8}, "PBEsol against r²SCAN+rVV10": {"on_each_member's_sign": {"agree": 4, "disagree": 0}, "on_each_pair's_order": {"agree": 6, "disagree": 0}, "mean_difference": -0.565, "mean_absolute_difference_as_percent_of_the_mean_size": 15.2, "mean_absolute_difference_in_changes_between_members_as_percent_of_their_mean_size": 34.9}, "LDA against r²SCAN+rVV10": {"on_each_member's_sign": {"agree": 4, "disagree": 0}, "on_each_pair's_order": {"agree": 6, "disagree": 0}, "mean_difference": -0.345, "mean_absolute_difference_as_percent_of_the_mean_size": 9.3, "mean_absolute_difference_in_changes_between_members_as_percent_of_their_mean_size": 9.5}, "HSE06 against r²SCAN+rVV10": {"on_each_member's_sign": {"agree": 4, "disagree": 0}, "on_each_pair's_order": {"agree": 6, "disagree": 0}, "mean_difference": 0.802, "mean_absolute_difference_as_percent_of_the_mean_size": 21.6, "mean_absolute_difference_in_changes_between_members_as_percent_of_their_mean_size": 7.1}}}, {"quantity": "the barrier to uniform reversal by the layered hexagonal structure, in meV per formula unit", "methods_and_checks": ["DFT, from structures that the learned potential PET-MAD proposed. Each semilocal functional has its own relaxations, and any other method is a single point on those of r²SCAN+rVV10. A barrier is its top over the starting state, so it leaves out the larger climb from any lower structure on the way. Barriers have no measured values. The nearest checks against measurements follow, for r²SCAN+rVV10. The steepest slope of a uniform reversal's energy against its polarisation, in stress-free cells, against alloy films' coercive fields: 4.0 times as large on 9 values (mark 50%). This missed our marks. In clamped AlScN it's 6 times. Films switch by nuclei and moving walls. That slope's relative changes, against those of coercive fields: the changes are 39% off; 12 of 14 go the right way. This met our marks."], "members": [{"member": "AlN", "r²SCAN+rVV10": 347.7, "r²SCAN": 357.4, "PBEsol": 316.0, "LDA": 322.1, "HSE06": 346.9}, {"member": "Al0.75Sc0.25N", "r²SCAN+rVV10": 202.9, "r²SCAN": 214.1, "PBEsol": 171.5, "LDA": 169.0, "HSE06": 205.4}, {"member": "Al0.67Sc0.33N", "r²SCAN+rVV10": 149.6, "r²SCAN": 161.2, "PBEsol": 121.6, "LDA": 116.5, "HSE06": 153.6}, {"member": "Al0.83Sc0.17N", "r²SCAN+rVV10": 249.2, "r²SCAN": 260.0, "PBEsol": 216.1, "LDA": 216.0, "HSE06": 250.4}], "agreement": {"margin": 2.0, "all methods": {"on_each_member's_sign": {"agree": 4, "disagree": 0}, "on_each_pair's_order": {"agree": 6, "disagree": 0}}, "r²SCAN against r²SCAN+rVV10": {"on_each_member's_sign": {"agree": 4, "disagree": 0}, "on_each_pair's_order": {"agree": 6, "disagree": 0}, "mean_difference": 10.8, "mean_absolute_difference_as_percent_of_the_mean_size": 4.6, "mean_absolute_difference_in_changes_between_members_as_percent_of_their_mean_size": 1.0}, "PBEsol against r²SCAN+rVV10": {"on_each_member's_sign": {"agree": 4, "disagree": 0}, "on_each_pair's_order": {"agree": 6, "disagree": 0}, "mean_difference": -31.0, "mean_absolute_difference_as_percent_of_the_mean_size": 13.1, "mean_absolute_difference_in_changes_between_members_as_percent_of_their_mean_size": 2.4}, "LDA against r²SCAN+rVV10": {"on_each_member's_sign": {"agree": 4, "disagree": 0}, "on_each_pair's_order": {"agree": 6, "disagree": 0}, "mean_difference": -31.4, "mean_absolute_difference_as_percent_of_the_mean_size": 13.3, "mean_absolute_difference_in_changes_between_members_as_percent_of_their_mean_size": 3.9}, "HSE06 against r²SCAN+rVV10": {"on_each_member's_sign": {"agree": 4, "disagree": 0}, "on_each_pair's_order": {"agree": 6, "disagree": 0}, "mean_difference": 1.73, "mean_absolute_difference_as_percent_of_the_mean_size": 0.9, "mean_absolute_difference_in_changes_between_members_as_percent_of_their_mean_size": 2.5}}}, {"quantity": "the barrier on the lowest free path found, in meV per formula unit", "methods_and_checks": ["DFT, from structures that the learned potential PET-MAD proposed. Each semilocal functional has its own relaxations, and any other method is a single point on those of r²SCAN+rVV10. A barrier is its top over the starting state, so it leaves out the larger climb from any lower structure on the way. On a free path the rows of atoms needn't reverse in step, so its barrier depends on the cell's size. The main method is r²SCAN+rVV10. The other methods have only the saddle that is highest in the main one. Barriers have no measured values. The nearest checks against measurements follow, for r²SCAN+rVV10. The steepest slope of a uniform reversal's energy against its polarisation, in stress-free cells, against alloy films' coercive fields: 4.0 times as large on 9 values (mark 50%). This missed our marks. In clamped AlScN it's 6 times. Films switch by nuclei and moving walls. That slope's relative changes, against those of coercive fields: the changes are 39% off; 12 of 14 go the right way. This met our marks."], "members": [{"member": "AlN", "r²SCAN+rVV10": 103.2, "r²SCAN": 98.7, "PBEsol": 99.1, "LDA": 103.8, "HSE06": 97.6}, {"member": "Al0.75Sc0.25N", "r²SCAN+rVV10": 84.4, "r²SCAN": 81.9, "PBEsol": 79.8, "LDA": 82.6, "HSE06": 80.2}, {"member": "Al0.67Sc0.33N", "r²SCAN+rVV10": 72.8, "r²SCAN": 70.4, "PBEsol": 68.3, "LDA": 70.5, "HSE06": 69.1}, {"member": "Al0.83Sc0.17N", "r²SCAN+rVV10": 94.3, "r²SCAN": 90.5, "PBEsol": 89.5, "LDA": 93.8, "HSE06": 88.4}], "agreement": {"margin": 2.0, "all methods": {"on_each_member's_sign": {"agree": 4, "disagree": 0}, "on_each_pair's_order": {"agree": 6, "disagree": 0}}, "r²SCAN against r²SCAN+rVV10": {"on_each_member's_sign": {"agree": 4, "disagree": 0}, "on_each_pair's_order": {"agree": 6, "disagree": 0}, "mean_difference": -3.3, "mean_absolute_difference_as_percent_of_the_mean_size": 3.7, "mean_absolute_difference_in_changes_between_members_as_percent_of_their_mean_size": 7.5}, "PBEsol against r²SCAN+rVV10": {"on_each_member's_sign": {"agree": 4, "disagree": 0}, "on_each_pair's_order": {"agree": 6, "disagree": 0}, "mean_difference": -4.5, "mean_absolute_difference_as_percent_of_the_mean_size": 5.1, "mean_absolute_difference_in_changes_between_members_as_percent_of_their_mean_size": 2.2}, "LDA against r²SCAN+rVV10": {"on_each_member's_sign": {"agree": 4, "disagree": 0}, "on_each_pair's_order": {"agree": 6, "disagree": 0}, "mean_difference": -1.0, "mean_absolute_difference_as_percent_of_the_mean_size": 1.5, "mean_absolute_difference_in_changes_between_members_as_percent_of_their_mean_size": 9.9}, "HSE06 against r²SCAN+rVV10": {"on_each_member's_sign": {"agree": 4, "disagree": 0}, "on_each_pair's_order": {"agree": 6, "disagree": 0}, "mean_difference": -4.85, "mean_absolute_difference_as_percent_of_the_mean_size": 5.5, "mean_absolute_difference_in_changes_between_members_as_percent_of_their_mean_size": 7.9}}}, {"quantity": "the polarisation that reverses by the layered hexagonal structure, in μC/cm²", "methods_and_checks": ["DFT, from structures that the learned potential PET-MAD proposed. Each semilocal functional has its own relaxations, and any other method is a single point on those of r²SCAN+rVV10. The nearest checks against measurements follow, for r²SCAN+rVV10. The polarisation, against the remanent one of AlScN, AlBN, AlYN, AlGdN, GaScN and ZnMgO films: 7% off on 15 values (mark 10%); the changes are 37% off; 6 of 6 go the right way. This met our marks."], "members": [{"member": "AlN", "r²SCAN+rVV10": 135.6, "r²SCAN": 135.2, "PBEsol": 134.8, "LDA": 137.2}, {"member": "Al0.75Sc0.25N", "r²SCAN+rVV10": 120.3, "r²SCAN": 120.3, "PBEsol": 120.0, "LDA": 121.7}, {"member": "Al0.67Sc0.33N", "r²SCAN+rVV10": 114.6, "r²SCAN": 115.0, "PBEsol": 114.4, "LDA": 115.6}, {"member": "Al0.83Sc0.17N", "r²SCAN+rVV10": 125.8, "r²SCAN": 125.6, "PBEsol": 125.4, "LDA": 127.4}], "agreement": {"margin": 0.3, "all methods": {"on_each_member's_sign": {"agree": 4, "disagree": 0}, "on_each_pair's_order": {"agree": 6, "disagree": 0}}, "r²SCAN against r²SCAN+rVV10": {"on_each_member's_sign": {"agree": 4, "disagree": 0}, "on_each_pair's_order": {"agree": 6, "disagree": 0}, "mean_difference": -0.05, "mean_absolute_difference_as_percent_of_the_mean_size": 0.2, "mean_absolute_difference_in_changes_between_members_as_percent_of_their_mean_size": 3.8}, "PBEsol against r²SCAN+rVV10": {"on_each_member's_sign": {"agree": 4, "disagree": 0}, "on_each_pair's_order": {"agree": 6, "disagree": 0}, "mean_difference": -0.425, "mean_absolute_difference_as_percent_of_the_mean_size": 0.3, "mean_absolute_difference_in_changes_between_members_as_percent_of_their_mean_size": 2.8}, "LDA against r²SCAN+rVV10": {"on_each_member's_sign": {"agree": 4, "disagree": 0}, "on_each_pair's_order": {"agree": 6, "disagree": 0}, "mean_difference": 1.4, "mean_absolute_difference_as_percent_of_the_mean_size": 1.1, "mean_absolute_difference_in_changes_between_members_as_percent_of_their_mean_size": 2.9}}}]}